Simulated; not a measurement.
{"material": "P6₃/mmc Ti(0001) on Fd-3m NdPt₂(111)", "family": "joints between two conductors", "design": {"substrate": "NdPt2", "film": "Ti", "fit": 1}, "method": "One abrupt interface between two stoichiometric slabs in vacuum, at 0 K, with the film strained to the substrate. Indices are on the axes of each space group's standard setting. Each crystal was relaxed beforehand in r²SCAN+rVV10 in VASP. The learned potential PET-MAD ranked its faces and endings, and with D3 chose the arrangement, and but for magnetic metals and some other magnets set the film's thinning and inner displacements and each slab's far face, which DFT holds as they are. r²SCAN+rVV10 in our DFT code (PAW, 480 eV, dipole correction) relaxed up to 6 Å on each side of the interface, and the same atoms of each slab alone, for up to three pairs of endings. The values are those of the pair with the highest work of separation less the cost of its two cuts, which is the potential's less what the bare slabs gain in DFT.", "check_against_measurements": {"summary": "The works were compared with published values for 30 pairs. The 6 pairs of solid elements, whose values rest on estimated surface energies, were 0.27 J/m² off (root mean square), but the 24 of a metal on a carbide, nitride or boride, mostly measured as liquid drops and then raised by 28% (the median by which the solid metals' calculated surface energies exceed their liquids' measured surface tensions), were 1.3 J/m² too high on average, and their differences hardly beat predicting none (1.15 against 1.26 J/m²). The work functions of 41 faces, nearly all of elements, were 0.31 eV off, and 0.11 eV too low on average. Works between other compounds, and the distance, are unchecked. About a fifth of the library was added after this comparison: most of its magnets, ordered alloys and semimetals, every crystal of over 24 atoms, and those with Pr, Nd or a noble gas.", "properties": {"work of separation": {"bar": "missed, with an error in a change of 1.18 J/m², against a bar of 0.45 and 1.44 for predicting no change", "least_change_taken_as_resolved": "1.45 J/m²"}, "contact potential": {"bar": "missed, with an error in a change of 0.41 eV, against a bar of 0.30 and 0.82 for predicting no change", "least_change_taken_as_resolved": "0.45 eV"}}}, "warnings": ["The 4f electrons of Nd are held in the core, as for a trivalent atom, by pslibrary's PAW files with an added f projector that was set by agreement with VASP.", "Nothing tests how far the two crystals would react in time, or whether this interface could be grown. Other faces, endings or oxygen contents can give very different values."], "substrate": {"formula": "NdPt2", "space_group": "Fd-3m", "lattice_lengths_A": [7.74, 7.74, 7.74], "face": "(111)", "cells_in_the_ending": 1, "outer_planes_before_relaxing": "Pt, Nd at 0.6 Å, Pt₃ at 2.2 Å", "on_the_relaxed_bare_face": "each element's outermost atom lies at a depth of 0.0 Å for Pt and 0.4 Å for Nd", "bare_work_function_eV": 4.01}, "film": {"formula": "Ti", "space_group": "P6_3/mmc", "lattice_lengths_A": [2.93, 2.93, 4.638], "face": "(0001)", "cells_in_the_ending": 1, "outer_planes_before_relaxing": "Ti, Ti at 2.3 Å", "note": "The lattice lengths are the unstrained crystal's, and the bare levels the strained film's.", "bare_work_function_eV": 4.5}, "fit": "13 cells of Ti(0001) on 4 of NdPt₂(111), with [52-70] along [10-1], in 103.8 Å² and 137 atoms; the film is strained by +3.6% and +3.6% in the plane and −2.4% along its normal", "values": {"work_of_separation_J_per_m2": 3.57, "shortest_distance_across_A": 2.44, "contact_potential_eV": 0.49}, "standard_errors": {}, "definitions": {"work_of_separation_J_per_m2": "The energy to part the interface into two relaxed slabs, with the film still strained.", "shortest_distance_across_A": "The shortest distance between an atom of the substrate and one of the film.", "contact_potential_eV": "The film's work function less the substrate's, on the bare faces that join."}, "search": ["the learned potential PET-MAD, with D3's dispersion, relaxed 48 placings of 3 pairs of endings, and has a work of separation of 3.66 J/m² for this one", "NdPt₂ ends, before relaxing and in one cell of its face, in Pt, Nd at 0.6 Å, Pt₃ at 2.2 Å", "Ti ends, before relaxing and in one cell of its face, in Ti, Ti at 2.3 Å", "the potential has no spin, and was given La in place of Nd"], "other_endings": ["in the same DFT with NdPt₂ ending in Nd, Pt at 0.6 Å, Nd at 1.1 Å, Pt₃ at 2.8 Å, which ranks 0.52 J/m² behind: contact potential +0.83 eV and work of separation 3.19 J/m², with a bare work function of 3.67 eV for NdPt₂ and Ti–Pt nearest across (its joined cell's furthest atom, of Ti, moved 0.58 Å)", "in the same DFT with NdPt₂ ending in Nd, Pt₃ at 1.7 Å, which ranks 1.30 J/m² behind: contact potential +1.98 eV and work of separation 2.28 J/m², with a bare work function of 2.52 eV for NdPt₂ and Ti–Nd nearest across (its joined cell's furthest atom, of Ti, moved 0.85 Å)"], "bonding": "shortest distance across 2.44 Å (Ti–Pt, the film's atom first); contacts within 1.17 times their covalent radii and 0.7 Å of both atoms' shortest: Ti–Pt 11.6 per nm² at 2.44–2.73 Å, Ti–Nd 6.7 per nm² at 2.91–3.17 Å", "structure": {"cell_A": [[10.946, 0.0, 0.0], [-5.473, 9.479, 0.0], [0.0, 0.0, 38.4]], "symbols": "Nd Pt Pt Pt Nd Pt Nd Pt Pt Pt Nd Pt Nd Pt Pt Pt Nd Pt Nd Pt Pt Pt Nd Pt Nd Pt Pt Pt Nd Pt Nd Pt Pt Pt Nd Pt Nd Pt Pt Pt Nd Pt Nd Pt Pt Pt Nd Pt Nd Pt Pt Pt Nd Pt Nd Pt Pt Pt Nd Pt Nd Pt Pt Pt Nd Pt Nd Pt Pt Pt Nd Pt Ti Ti Ti Ti Ti Ti Ti Ti Ti Ti Ti Ti Ti Ti Ti Ti Ti Ti Ti Ti Ti Ti Ti Ti Ti Ti Ti Ti Ti Ti Ti Ti Ti Ti Ti Ti Ti Ti Ti Ti Ti Ti Ti Ti Ti Ti Ti Ti Ti Ti Ti Ti Ti Ti Ti Ti Ti Ti Ti Ti Ti Ti Ti Ti Ti", "substrate_atoms": 72, "positions_from_the_learned_potential_A": [[-2.74, 4.75, 7.27], [1.39, 2.37, 8.8], [9.58, 2.36, 8.79], [0.01, 4.75, 8.8], [-2.74, 4.74, 10.56], [-0.0, 3.16, 11.08], [2.73, 1.58, 11.65], [-1.37, 3.95, 13.35], [1.37, 3.95, 13.35], [-0.0, 1.58, 13.35], [2.73, 1.58, 15.07], [-2.74, 4.74, 15.57], [0.01, 3.18, 16.19], [4.09, 0.77, 17.86], [1.36, 0.82, 17.86], [2.77, 3.16, 17.86], [-0.13, 2.89, 19.53], [2.74, 1.59, 20.32], [-0.0, 0.01, 7.27], [-1.35, 7.11, 8.8], [6.84, 7.1, 8.79], [2.74, 0.01, 8.8], [0.0, 0.0, 10.56], [-2.74, 7.9, 11.08], [-0.0, 6.32, 11.65], [-4.1, 8.69, 13.35], [-1.37, 8.69, 13.35], [-2.74, 6.32, 13.35], [0.0, 6.33, 15.06], [10.94, 0.01, 15.6], [-2.76, 7.91, 16.19], [1.41, 5.5, 17.88], [-1.33, 5.48, 17.81], [0.05, 7.86, 17.86], [-2.43, 7.93, 19.53], [0.04, 5.86, 20.21], [2.74, 4.75, 7.27], [6.86, 2.37, 8.8], [4.11, 2.36, 8.79], [5.48, 4.75, 8.8], [2.74, 4.74, 10.56], [5.47, 3.16, 11.08], [8.21, 1.58, 11.65], [4.1, 3.95, 13.35], [6.84, 3.95, 13.35], [5.47, 1.58, 13.35], [8.21, 1.57, 15.06], [2.75, 4.74, 15.6], [5.48, 3.14, 16.19], [9.51, 0.78, 17.86], [6.79, 0.78, 17.88], [8.14, 3.17, 17.82], [5.28, 3.42, 19.53], [7.79, 1.8, 20.21], [5.47, 0.01, 7.27], [4.12, 7.11, 8.8], [1.37, 7.1, 8.79], [8.22, 0.01, 8.8], [5.47, 0.0, 10.56], [2.74, 7.9, 11.08], [5.47, 6.32, 11.65], [1.37, 8.69, 13.35], [4.1, 8.69, 13.35], [2.74, 6.32, 13.35], [5.47, 6.32, 15.06], [-0.01, 9.47, 15.6], [2.74, 7.9, 16.24], [6.88, 5.59, 17.82], [4.12, 5.61, 17.86], [5.49, 7.96, 17.89], [2.74, 7.91, 19.66], [5.87, 6.57, 20.22], [5.7, 8.64, 31.13], [-3.56, 8.16, 29.01], [5.7, 8.64, 26.71], [-3.61, 8.17, 24.41], [5.67, 8.56, 21.99], [2.75, 7.91, 31.13], [4.44, 7.43, 29.01], [2.75, 7.91, 26.71], [4.59, 7.42, 24.46], [2.75, 7.91, 22.66], [4.85, 5.72, 31.13], [6.54, 5.24, 29.01], [4.85, 5.73, 26.71], [6.5, 5.14, 24.44], [4.75, 5.67, 22.25], [-0.2, 7.18, 31.13], [1.49, 6.7, 29.01], [-0.2, 7.19, 26.71], [1.39, 6.57, 24.46], [-0.2, 7.29, 22.24], [1.91, 4.99, 31.13], [3.59, 4.51, 29.01], [1.91, 5.0, 26.71], [3.45, 4.58, 24.42], [1.83, 5.02, 22.0], [4.01, 2.8, 31.13], [5.7, 2.32, 29.01], [4.01, 2.81, 26.71], [5.71, 2.31, 24.4], [3.92, 2.79, 22.34], [-3.14, 6.45, 31.13], [-1.46, 5.97, 29.01], [-3.14, 6.46, 26.71], [-1.53, 6.05, 24.44], [-3.32, 6.43, 22.25], [-1.04, 4.26, 31.13], [0.65, 3.78, 29.01], [-1.04, 4.27, 26.71], [0.63, 3.81, 24.41], [-1.0, 4.44, 22.24], [1.06, 2.07, 31.13], [2.75, 1.6, 29.01], [1.07, 2.08, 26.71], [2.74, 1.59, 24.54], [1.1, 1.99, 22.35], [-2.3, 9.37, 31.13], [-0.62, 8.89, 29.01], [-2.3, 9.37, 26.71], [-0.51, 8.96, 24.41], [-2.27, 9.44, 22.34], [6.96, 3.53, 31.13], [8.65, 3.05, 29.01], [6.96, 3.54, 26.71], [8.71, 3.08, 24.43], [7.06, 3.43, 22.22], [9.06, 1.35, 31.13], [-0.2, 0.87, 29.01], [9.06, 1.35, 26.71], [-0.22, 0.72, 24.42], [9.13, 1.3, 22.25], [6.12, 0.62, 31.13], [7.8, 0.14, 29.01], [6.12, 0.62, 26.71], [7.72, 0.27, 24.47], [6.18, 0.66, 22.0]], "relaxed_positions_A": [[-2.74, 4.75, 7.27], [1.39, 2.37, 8.8], [9.58, 2.36, 8.79], [0.01, 4.75, 8.8], [-2.74, 4.74, 10.56], [-0.0, 3.16, 11.08], [2.73, 1.58, 11.65], [-1.37, 3.95, 13.35], [1.37, 3.95, 13.35], [0.0, 1.58, 13.35], [2.73, 1.58, 15.05], [-2.74, 4.74, 15.53], [0.0, 3.17, 16.11], [4.09, 0.76, 17.78], [1.35, 0.82, 17.77], [2.76, 3.17, 17.78], [-0.07, 2.97, 19.37], [2.73, 1.59, 20.15], [-0.0, 0.01, 7.27], [-1.35, 7.11, 8.8], [6.84, 7.1, 8.79], [2.74, 0.01, 8.8], [0.0, 0.0, 10.56], [-2.74, 7.9, 11.08], [-0.0, 6.32, 11.65], [-4.1, 8.69, 13.35], [-1.37, 8.69, 13.35], [-2.74, 6.32, 13.35], [0.0, 6.33, 15.03], [10.93, 0.01, 15.57], [-2.75, 7.91, 16.11], [1.42, 5.52, 17.79], [-1.33, 5.46, 17.71], [0.02, 7.85, 17.79], [-2.55, 7.95, 19.37], [-0.01, 5.94, 20.07], [2.74, 4.75, 7.27], [6.86, 2.37, 8.8], [4.11, 2.36, 8.79], [5.48, 4.75, 8.8], [2.74, 4.74, 10.56], [5.47, 3.16, 11.08], [8.21, 1.58, 11.65], [4.1, 3.95, 13.35], [6.84, 3.95, 13.35], [5.47, 1.58, 13.35], [8.21, 1.58, 15.03], [2.74, 4.74, 15.57], [5.46, 3.15, 16.11], [9.52, 0.8, 17.79], [6.8, 0.76, 17.78], [8.12, 3.16, 17.71], [5.34, 3.31, 19.37], [7.88, 1.78, 20.06], [5.47, 0.01, 7.27], [4.12, 7.11, 8.8], [1.37, 7.1, 8.79], [8.22, 0.01, 8.8], [5.47, 0.0, 10.56], [2.74, 7.9, 11.08], [5.47, 6.32, 11.65], [1.37, 8.69, 13.35], [4.1, 8.69, 13.35], [2.74, 6.32, 13.35], [5.46, 6.32, 15.03], [-0.01, 9.47, 15.57], [2.73, 7.91, 16.17], [6.88, 5.6, 17.71], [4.13, 5.58, 17.79], [5.46, 7.95, 17.79], [2.74, 7.9, 19.51], [5.83, 6.5, 20.07], [5.69, 8.63, 30.92], [-3.57, 8.15, 28.8], [5.69, 8.64, 26.5], [-3.59, 8.13, 24.2], [5.67, 8.51, 21.86], [2.74, 7.9, 30.92], [4.42, 7.43, 28.8], [2.74, 7.91, 26.5], [4.56, 7.46, 24.27], [2.72, 7.92, 22.42], [4.84, 5.72, 30.92], [6.53, 5.24, 28.8], [4.84, 5.72, 26.5], [6.51, 5.17, 24.24], [4.74, 5.68, 22.1], [-0.21, 7.18, 30.92], [1.48, 6.7, 28.8], [-0.21, 7.18, 26.5], [1.44, 6.55, 24.28], [-0.21, 7.29, 22.1], [1.9, 4.99, 30.92], [3.58, 4.51, 28.8], [1.9, 4.99, 26.5], [3.45, 4.53, 24.23], [1.78, 5.06, 21.86], [4.0, 2.8, 30.92], [5.69, 2.32, 28.8], [4.0, 2.81, 26.5], [5.7, 2.33, 24.21], [3.91, 2.79, 22.14], [-3.16, 6.45, 30.92], [-1.47, 5.97, 28.8], [-3.16, 6.45, 26.5], [-1.53, 6.0, 24.24], [-3.27, 6.39, 22.03], [-1.05, 4.26, 30.92], [0.64, 3.78, 28.8], [-1.05, 4.26, 26.5], [0.61, 3.8, 24.2], [-1.06, 4.38, 22.03], [1.05, 2.07, 30.92], [2.74, 1.59, 28.8], [1.05, 2.08, 26.5], [2.73, 1.59, 24.34], [1.11, 2.0, 22.15], [-2.31, 9.36, 30.92], [-0.63, 8.88, 28.8], [-2.31, 9.37, 26.5], [-0.55, 8.98, 24.22], [-2.29, 9.46, 22.14], [6.95, 3.53, 30.92], [8.63, 3.05, 28.8], [6.95, 3.54, 26.5], [8.68, 3.07, 24.24], [7.04, 3.48, 22.03], [9.05, 1.34, 30.92], [-0.21, 0.86, 28.8], [9.05, 1.35, 26.5], [-0.18, 0.74, 24.23], [9.13, 1.29, 22.1], [6.11, 0.61, 30.92], [7.79, 0.13, 28.8], [6.11, 0.62, 26.5], [7.68, 0.23, 24.28], [6.22, 0.69, 21.86]], "largest_force_eV_per_A": 0.073}, "run_times": ["structure search with the learned potential PET-MAD and D3 (137 atoms): 265 s on 16 vCPUs (AMD EPYC).", "r²SCAN+rVV10 relaxation of a slab in our DFT code, 5 runs (65 to 137 atoms): 51 to 686 s each on 16 vCPUs (AMD EPYC).", "r²SCAN+rVV10 single point of a slab in our DFT code, 3 runs (137 atoms): 243 to 406 s each on 60 vCPUs (AMD EPYC, Intel Xeon).", "r²SCAN+rVV10 relaxation of a slab in our DFT code, 2 runs (72 atoms): 302 to 772 s each on 16 vCPUs (AMD EPYC).", "r²SCAN+rVV10 single point of a slab in our DFT code, 2 runs (72 atoms): 519 to 537 s each on 16 vCPUs (AMD EPYC).", "r²SCAN+rVV10 single point of a slab in our DFT code, 2 runs (65 to 72 atoms): 95 to 119 s each on 16 vCPUs (AMD EPYC)."]}